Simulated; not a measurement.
{"formula": "La2Ir2Ge", "space_group": "C2/c", "property": "orbital make-up of the electronic states", "method": {"name": "r²SCAN, with Löwdin's projections of the states", "program": "our DFT code", "known_error": "In our tests on 61 crystals, our DFT code and VASP agreed within 0.05 eV on a centre and 1 point on a share nine times in ten, but another choice of orbitals often changes a share by 10 to 60% of itself, and typically moves a centre by 0.1 eV, or by 0.3 for an early metal's d and 0.7 for a metal's p."}, "notes": ["Our DFT code projects the states on free atoms' orbitals, made orthogonal by Löwdin's method, and our own script averages over energy, so counts and shares are approximate.", "A shell's centre is the mean energy of the middle 80% of its filled states, over all its element's atoms, and its marks are the means around their 10% and 90% points. Its count includes its share of the bonds, so a formally empty shell has one too.", "Energies are from the Fermi level, and states are counted down to −12 eV, or −17 for La 5d, Ge 4s and Ge 4p. A shell may have gaps between its marks, so its centre is a mean and needn't be a level. Weight in a distant band can pull a mark far out, and the centre too.", "Densities of states are of both spins, and are converged to about 5%, except beside narrow peaks and in dips. Those at the Fermi level are averaged over about 0.1 eV, so beside a steep edge they take in its tail.", "The rest of the states lies in shells that aren't named, such as most elements' outer s, or in no orbital, as between the atoms. Most metals' empty p shells aren't projected on, so their neighbours' counts and shares take in part of that weight.", "The d shell of La is wide enough to take in part of the neighbours' states, so its weight in the filled states and at the Fermi level can be too high.", "The f shell of La is empty in the free atom, so its count is mixed in from other states, and its weight in the filled states and at the Fermi level depends much on the projection.", "These states are calculated without spin–orbit coupling, which would split Ir 5d."], "structure": {"cell": {"a": 9.984, "b": 5.7, "c": 7.985, "beta": 103.58}, "sites": [["La", "8f", 0.1473, 0.1503, 0.1478], ["Ir", "8f", 0.1335, 0.3714, 0.4962], ["Ge", "4e", 0, 0.6335, 0.25]], "relaxed_in": "r²SCAN", "starting_structure": "a calculated one from the Alexandria database"}, "values": {"filled_shells": {"La 5d": {"electrons_per_atom": 2.1, "centre_eV": -2.83, "lower_mark_eV": -6.1, "upper_mark_eV": -0.5}, "La 4f": {"electrons_per_atom": 0.2, "centre_eV": -2.15, "lower_mark_eV": -4.0, "upper_mark_eV": -0.4}, "Ir 5d": {"electrons_per_atom": 8.0, "centre_eV": -2.74, "lower_mark_eV": -4.3, "upper_mark_eV": -1.2}, "Ge 4s": {"electrons_per_atom": 1.4, "centre_eV": -9.1, "lower_mark_eV": -9.7, "upper_mark_eV": -4.1}, "Ge 4p": {"electrons_per_atom": 2.8, "centre_eV": -3.3, "lower_mark_eV": -5.3, "upper_mark_eV": -0.8}}, "states_at_the_fermi_level_per_eV_per_atom": 0.58, "mean_states_per_eV_per_atom_in_ranges_from_the_fermi_level": {"−1.5 to 0 eV": 0.63, "−0.3 to 0 eV": 0.53, "0 to 0.3 eV": 0.64, "0 to 1.5 eV": 0.81}, "shares_at_the_fermi_level_percent": {"La 5d": 43, "Ir 5d": 27, "Ge 4p": 12, "La 4f": 5, "Ge 4s": 1, "the rest": 12}, "states_at_the_fermi_level_per_eV_per_atom_of_its_element": {"La 5d": 0.62, "La 4f": 0.074, "Ir 5d": 0.39, "Ge 4s": 0.033, "Ge 4p": 0.35}}, "ground_state": {"method": "r²SCAN", "program": "our DFT code", "energy_above_hull_meV_per_atom": 21, "magnetic_order": "none"}, "notes_on_the_results": {"notes": ["Within 1.5 eV of the Fermi level the density of states, per eV and atom and averaged over about 0.1 eV, is highest (1.08) at +0.85 eV. Within 1.5 eV of the Fermi level it is lowest (0.31) at −0.45 eV."]}, "run_times": {"this_property": ["Our DFT code, r²SCAN single point with density of states (10 atoms, 320 k-points, 1,764-point k-mesh for the density of states): 53 s on 16 vCPUs (AMD EPYC)."]}}